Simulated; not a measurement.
{"formula": "Mg8Sn3Si", "space_group": "Pm-3m", "property": "relaxed structure and formation energy", "method": {"name": "r²SCAN", "program": "dft", "known_error": "On alloys and other crystals with few anions or none in our tests, it missed measured formation enthalpies by 0.05 eV per atom and volumes by 1.5% on average. Its competing phases and elements may have used any of our builds. Put on one zero, their energies agreed within 0.13 meV per atom in nine of ten, but about one magnetic run in fifty ended in another state."}, "notes": ["A learned potential took the relaxation's first steps, and DFT finished it. No distortion of lower symmetry was looked for, except any that an order of spins or orbitals brings, so the crystal may be unstable against one.", "The values with spin–orbit coupling rest on a further run, with no atom moved. All the others leave it out.", "The hull is built from a list of measured and predicted phases of these elements, in the same method. Most of those were relaxed by a learned potential and then loosely by DFT, which in a few left the potential's cell as it was.", "The formation energy is relative to hcp Mg, grey Sn and diamond Si.", "Our list of phases has no other structure of this formula, so none was compared.", "Its two gaps alone don't show whether spin–orbit coupling has inverted the bands.", "With spin–orbit coupling a gap in r²SCAN is usually too narrow, unless the bands are inverted, so it needn't be nearer the real one than the gap without."], "caution": "Some of these results are doubtful; see the notes after them.", "values": {"formation_energy_eV_per_atom": -0.232, "energy_above_hull_meV_per_atom": 14, "cohesive_energy_eV_per_atom": 2.58, "band_gap_eV": 0.31, "gap_is_direct": true, "least_direct_gap_eV": 0.31, "density_g_per_cm3": 3.26, "volume_Å3_per_atom": 24.57, "magnetic_order": "none", "formation_energy_with_spin_orbit_eV_per_atom": -0.233, "band_gap_with_spin_orbit_eV": 0.18, "least_direct_gap_with_spin_orbit_eV": 0.18, "dimensions_of_bonding": 3, "is_polar": false, "nearest_neighbours_Å": {"Mg–Si": 2.82, "Mg–Sn": 2.9}, "neighbours": {"Mg": "1 Si at 2.82 Å, 3 Sn at 2.90 Å and 6 Mg (3 at 3.25 and 3 at 3.40 Å)", "Sn": "8 Mg at 2.90 Å [cube]", "Si": "8 Mg at 2.82 Å [cube]"}, "lowest_mixture_of_other_formulas": [{"formula": "Mg2Sn", "space_group": "Fm-3m", "share_of_atoms": 0.75, "formation_energy_eV_per_atom": -0.26, "structure_is_from": "the Materials Project"}, {"formula": "Mg2Si", "space_group": "Fm-3m", "share_of_atoms": 0.25, "formation_energy_eV_per_atom": -0.204, "structure_is_from": "the Materials Project"}], "energy_above_that_mixture_meV_per_atom": 14}, "structure": {"cell": {"a": 6.656}, "sites": [["Mg", "8g", 0.2445, 0.2445, 0.2445], ["Sn", "3c", 0, 0.5, 0.5], ["Si", "1a", 0, 0, 0]], "relaxed_in": "r²SCAN", "before_relaxation": {"source": "a calculated one from the Alexandria database", "space_group": "Pm-3m", "cell": {"a": 6.7}, "sites": [["Mg", "8g", 0.2436, 0.2436, 0.2436], ["Sn", "3c", 0, 0.5, 0.5], ["Si", "1a", 0, 0, 0]]}}, "notes_on_the_results": {"notes": ["With a gap as narrow as this crystal's, r²SCAN can put the wrong valley lowest, as it does in Ge.", "The relaxed crystal is itself among the listed phases, one from Alexandria.", "No moments survive from a start with parallel spins.", "The band gap is direct, at Γ.", "In r²SCAN, a gap as narrow as this crystal's is often half the real one, or less."]}, "run_times": {"relaxation_and_ground_state": ["The learned potential PET-MAD, first guess at the structure, which DFT may not use (12 atoms): 17 s on 4 vCPUs (AMD EPYC).", "r²SCAN single point, 5 runs (12 atoms): from 6 s (54 k-points, light settings) to 10 s (54 k-points, spin-polarised, light settings) on 4 vCPUs (AMD EPYC), summing to 40 s.", "r²SCAN relaxation (12 atoms, 54 k-points, 5 steps): 11 s on 4 vCPUs (AMD EPYC).", "r²SCAN single point with band energies, 3 runs (12 atoms, 5×5×5 k-mesh): from 7 s (bands at 2 k-points) to 14 s (bands at 36 k-points) on 4 vCPUs (AMD EPYC), summing to 28 s.", "r²SCAN+SOC single point with band energies, 2 runs (12 atoms, 54 k-points): 7 s (with a search for the band edges over many further k-points) and 8 s (bands at 9 k-points) on 16 vCPUs (AMD EPYC).", "Together these used 10 vCPU-minutes."]}}